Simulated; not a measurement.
{"formula": "NiPd3S4", "space_group": "P4_2/m", "property": "band gap", "method": {"name": "HSE06, without phonons or spin–orbit coupling, but for the values that name the coupling", "program": "dft", "known_error": "In our tests on eight compounds of Cr, Fe, Co or Ni without moments, HSE06's gap was always wider than the measured one, by 0.5 to 2.3 eV, about as much as it lay above plain r²SCAN's."}, "structure": {"cell": {"a": 6.399, "c": 6.544}, "sites": [["Ni", "2c", 0, 0.5, 0], ["Pd", "2e", 0, 0, 0.25], ["Pd", "4j", 0.4586, 0.2584, 0], ["S", "8k", 0.1802, 0.3202, 0.2237]], "relaxed_in": "r²SCAN", "starting_structure": "a calculated one, made by putting other elements into a structure from the Materials Project or the Crystallography Open Database and relaxing it with the learned potential PET-OMat"}, "values": {"band_gap_eV": 1.05, "gap_type": "indirect", "valence_top_at": "Z", "conduction_bottom_at": "Γ", "least_direct_gap_eV": 1.36, "least_direct_gap_at": "Γ", "band_gap_with_spin_orbit_eV": 1.05}, "ground_state": {"method": "r²SCAN", "program": "dft", "energy_above_hull_meV_per_atom": 0, "band_gap_eV": 0.26, "magnetic_order": "none"}, "notes_on_the_results": {"notes": ["Spin–orbit coupling doesn't change the gap in r²SCAN on this structure, and so is taken not to change HSE06's."]}, "run_times": {"this_property": ["HSE06 single point with band energies (16 atoms, 54 k-points, bands at 6 k-points): 39 s on 16 vCPUs (AMD EPYC).", "r²SCAN+SOC single point with band energies (16 atoms, 54 k-points, with a search for the band edges over many further k-points): 18 s on 16 vCPUs (AMD EPYC).", "Together these used 15 vCPU-minutes.", "Of these, the runs added for a study of the band edges with spin–orbit coupling (methods run: r²SCAN+SOC) used 4.8 vCPU-minutes.", "A calculation may also rest on runs that weren't added for it."]}}